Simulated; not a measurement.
{"formula": "SrY2PdO5", "space_group": "P4/mbm", "property": "electric field gradients and quadrupole couplings", "method": {"name": "r²SCAN", "program": "dft", "known_error": "In our tests on 74 crystals, 83 quadrupole couplings of various elements lay typically 10% from the measured ones, and within 25% four times in five, though small ones can be far off."}, "notes": ["The gradients are for atoms at rest. Vzz is the tensor's principal value of largest size. A coupling is the size of eQVzz/h, for the isotope's tabulated quadrupole moment Q (Stone, IAEA, INDC(NDS)-0833, 2021). A site's number counts its element's sites in the structure's order.", "The remaining notes are on the crystal's structure and ground state.", "In our tests on compounds of Rh, Ir, Pd, Pt or Au with oxygen or a halogen, the gap in r²SCAN was typically 30 to 50% narrower than HSE06's, which may itself be too wide."], "structure": {"cell": {"a": 6.458, "c": 5.795}, "sites": [["Sr", "2a", 0, 0, 0], ["Y", "4h", 0.173, 0.673, 0.5], ["Pd", "2d", 0, 0.5, 0], ["O", "2b", 0, 0, 0.5], ["O", "8k", 0.3556, 0.8556, 0.2542]], "relaxed_in": "r²SCAN", "starting_structure": "a calculated one from the Alexandria database"}, "values": {"sites": {"Sr": {"Vzz_1e21_V_per_m2": -3.13, "asymmetry": 0.0, "isotope": "87Sr", "quadrupole_coupling_size_MHz": 23.1, "highest_NQR_line_MHz": 3.85}, "Y": {"Vzz_1e21_V_per_m2": 4.34, "asymmetry": 0.37}, "Pd": {"Vzz_1e21_V_per_m2": null}, "O1": {"Vzz_1e21_V_per_m2": -0.41, "asymmetry": 0.0, "Vzz_axis": "along c", "isotope": "17O", "quadrupole_coupling_size_MHz": 0.257, "highest_NQR_line_MHz": 0.077}, "O2": {"Vzz_1e21_V_per_m2": 6.92, "asymmetry": 0.13, "Vzz_axis": "towards a neighbouring Pd", "isotope": "17O", "quadrupole_coupling_size_MHz": 4.28, "highest_NQR_line_MHz": 1.28}}}, "ground_state": {"method": "r²SCAN", "program": "dft", "energy_above_hull_meV_per_atom": 56, "magnetic_order": "none"}, "notes_on_the_results": {"notes": ["In 10²¹ V/m², Vzz comes out as +3.55 (asymmetry 0.07) at Pd. That isn't given as a value, since it's what is left of large parts that cancel, on which our codes have disagreed.", "By Löwdin's projections, O1's p orbital along the axis of Vzz holds 1.70 electrons, and the two across it 1.66 each on average; O2's p orbital along the axis of Vzz holds 1.54 electrons, and the two across it 1.73 each on average. These counts move charge from anions to cations, so they compare only between sites with like neighbours, and to about 0.03 electron. In our tests an imbalance of under 0.2 electron followed the gradient poorly."]}, "run_times": {"this_property": ["r²SCAN single point with electric field gradients (18 atoms, 160 k-points): 13 s on 4 vCPUs (AMD EPYC).", "r²SCAN single point (18 atoms, 160 k-points): 18 s on 4 vCPUs (AMD EPYC).", "Together these used 2.1 vCPU-minutes."]}}